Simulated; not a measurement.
{"formula": "Li2CuFeO4", "space_group": "P2/m", "property": "magnetic ground state among collinear orders", "method": {"name": "r²SCAN+U (U = 3 eV on Cu and 2.5 eV on Fe)", "program": "dft", "known_error": "On oxides and halides with a U in our tests, it told rightly whether a magnet has a net moment or is an antiferromagnet in 158 of 184, missed measured ordered moments by 0.3 μB on average, and gave an order to 10 of 11 that really have none. Its competing phases and elements may have used any of our builds. Put on one zero, their energies agreed within 0.13 meV per atom in nine of ten, but about one magnetic run in fifty ended in another state."}, "notes": ["The moments are spins alone, and a site's is that within a sphere whose radius is about 0.4 of its atom's shortest bond.", "A label such as O1 counts that element's sites, in the structure's order.", "In our tests on ten oxides and oxychlorides of divalent Cu, the gap in r²SCAN with a U missed measured ones by 0.4 eV on average, and was from 1.0 too narrow to 0.4 too wide.", "Where Cu is beyond divalent, the gap and the moments can be false: r²SCAN with a U gave both to LaCuO₃, whose films are paramagnetic metals (Wang et al., arXiv:2504.07369, 2025)."], "caution": "Some of these results are doubtful; see the notes after them.", "values": {"magnetic_order": "antiferromagnetic", "kind_of_order_is_decided_in_this_method": true, "net_moment_μB_per_formula_unit": 0.0, "site_moments_μB": {"Cu": [0.97, -0.97], "Fe": [3.99, -3.99], "O1": [0.42, -0.42], "O2": [0.37, -0.37]}, "list_of_orders": [{"order": "the ground state's order (spins opposed in none of the Cu–Fe pairs at 2.91 Å, none at 5.06 Å and all at 5.09 Å)", "energy_meV_per_magnetic_atom": -8.4}, {"order": "parallel spins", "energy_meV_per_magnetic_atom": 0}, {"order": "spins opposed in half of the Cu–Fe pairs at 2.91 Å, half at 5.06 Å, half at 5.09 Å and none of the Cu–Cu pairs at 5.10 Å", "energy_meV_per_magnetic_atom": 14.5}, {"order": "spins opposed in all of the Cu–Fe pairs at 2.91 Å, all at 5.06 Å and none at 5.09 Å", "energy_meV_per_magnetic_atom": 55}, {"order": "Cu opposed to Fe (spins opposed in all of the Cu–Fe pairs at 2.91 Å, all at 5.06 Å and all at 5.09 Å)", "energy_meV_per_magnetic_atom": 58}]}, "structure": {"cell": {"a": 5.039, "b": 2.925, "c": 5.097, "beta": 109.34}, "sites": [["Li", "1a", 0, 0, 0], ["Li", "1e", 0.5, 0.5, 0], ["Cu", "1f", 0, 0.5, 0.5], ["Fe", "1g", 0.5, 0, 0.5], ["O", "2m", 0.2399, 0, 0.7302], ["O", "2n", 0.2548, 0.5, 0.2672]], "relaxed_in": "r²SCAN+U (U = 3 eV on Cu and 2.5 eV on Fe)", "starting_structure": "a calculated one from the Alexandria database"}, "ground_state": {"method": "r²SCAN+U", "program": "dft", "energy_above_hull_meV_per_atom": 25}, "notes_on_the_results": {"notes": ["By their coarse meshes of k-points, the list's energies can be several meV off.", "Another structure of this formula, one from the Materials Project in space group I-4m2, lies 6 meV per atom below the crystal.", "Spins are parallel out to 5.06 Å, and opposed in all of the Cu–Fe pairs at 5.09 Å and in all of the Cu–Cu pairs at 5.10 Å. The spins form alternating (001) layers, 4.8 Å apart.", "This is the lowest state found from 12 collinear starts. The list's distances and energies, per Cu or Fe atom, are from rougher runs with fewer k-points, on the structure relaxed from parallel spins. With the full k-points, and relaxed only where that promised a gain, this state lies 8.4 meV per Cu or Fe atom below parallel spins. Relaxing this order promised next to no gain, so its structure is the one to which the parallel start relaxed. The list leaves out further states, from +14.7 up."]}}